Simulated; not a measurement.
{"formula": "RbLaNb2O7", "space_group": "Imma", "property": "spin–orbit splittings at the band edges", "method": {"name": "r²SCAN with spin–orbit coupling", "program": "dft", "known_error": "In our tests on 11 semiconductors with no atom heavier than tellurium, r²SCAN's split-off energies were typically 5% under the measured ones (in Carrier and Wei, arXiv:cond-mat/0403409), while its gaps are usually too narrow, and its spin splittings have had only one test against measurement (Sakano et al., arXiv:1205.3005)."}, "notes": ["The bands, and so the gap, were made self-consistent with spin–orbit coupling, with no atom moved.", "The crystal has an inversion, which with time reversal keeps every level twofold, so no band's spins are split.", "Coordinates of k are in the reciprocal axes of the conventional cell.", "The remaining notes are on the crystal's structure and ground state.", "The gap in r²SCAN is typically 20 to 30% too narrow, by our tests."], "structure": {"cell": {"a": 5.481, "b": 22.207, "c": 5.519}, "sites": [["Rb", "4a", 0, 0, 0], ["La", "4e", 0, 0.25, 0.013], ["Nb", "8h", 0, 0.1468, 0.5045], ["O", "4e", 0, 0.25, 0.4395], ["O", "8g", 0.25, 0.1559, 0.25], ["O", "8g", 0.25, 0.6748, 0.25], ["O", "8h", 0, 0.068, 0.5495]], "relaxed_in": "r²SCAN", "starting_structure": "a calculated one from the Materials Project"}, "values": {"r²SCAN_gap_without_the_coupling_eV": 2.42, "r²SCAN_gap_with_the_coupling_eV": 2.42, "valence_top_at": "near k = (0.25, 0.42, 0.5)", "conduction_bottom_at": "zone-boundary point k = (0, 1, 0)", "valence_spin_splitting_meV": 0, "valence_spin_splitting_coefficient_α_eV_Å": 0, "conduction_spin_splitting_meV": 0, "conduction_spin_splitting_coefficient_α_eV_Å": 0}, "ground_state": {"method": "r²SCAN", "program": "dft", "energy_above_hull_meV_per_atom": 11, "magnetic_order": "none"}, "notes_on_the_results": {"notes": ["Without the coupling, neither edge is a threefold level that lies clear of the other bands, so no split-off energy is given."]}, "run_times": {"this_property": ["r²SCAN+SOC single point with band energies (22 atoms, 25 k-points, with a search for the band edges over many further k-points): 31 s on 16 vCPUs (AMD EPYC)."]}}